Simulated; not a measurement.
{"material": "amorphous Ca₀.₇Nb₀.₃O₁.₄₅ on InGaP₂", "family": "amorphous insulators on silicon, germanium and other cubic channels", "design": {"channel": "InGaP2", "host": "Ca", "guest": "Nb", "share": 0.3, "nitrogen": 0}, "what": "one cell of amorphous Ca₀.₇Nb₀.₃O₁.₄₅", "formula": "Ca28Nb12O58", "method": "Quenched from the melt with the learned potential PET-MAD, which also gave the vibrations, and relaxed with its cell in r²SCAN (our DFT code). The gap with vibrations is from one snapshot, so its difference from the gap at rest is noisy. A gap is at Γ. It passes over one filled level for every 20 anions, and up to as many empty ones that are spread over fewer than ten atoms. Our DFT code is version 0.2.0, and VASP is version 6.6.1, in our patched build r10. PET-MAD gives forces in two ways, as the gradient of its energy and by a quicker direct prediction, which needn't agree with it. This cell was quenched with the gradient, and the glasses in the method's own check against measurements with the direct forces. The optical permittivity is from r²SCAN in VASP.", "check_against_measurements": {"summary": "This method failed its check, against internal photoemission from one group on 12 channels and photoemission from seven groups on silicon. Between channels, a change in the insulator's conduction edge over the channel's valence edge was 0.68 eV off (root mean square), where 0.5 was allowed and predicting no change gives 0.70. A change of insulator was 0.69 eV off for electrons, against 0.64, and 0.87 for holes, against 0.92. Without silica, both were about twice as far off as predicting no change. Against internal photoemission, the conduction edges of insulators other than silica lay 0.5 eV too low on silicon, on average, and 0.5 eV too high on germanium. Barriers for holes were 0.7 eV too high on average, and Al₂O₃'s and HfO₂'s on silicon 0.9 to 2.3 eV too high. Nine of the alloy channels weren't compared, SiGe among them. The channel's gap, which the barrier for electrons subtracts, is unchecked, as are the density, the permittivity and the bonds.", "properties": {}}, "caveats": ["By our own rule, a cell is partly crystallised if its cations' strongest Bragg peak is over half a perfect crystal's. Glassy ones have 0.15 to 0.4 of it, and some lie between.", "The hybrid's gaps of these glasses can miss those of real films by about 2 eV either way. Silica's is 9.9 eV against a measured 8.9 (Afanas'ev and Stesmans, 2000)."], "quench_ps": 13.8, "partly_crystallised": false, "density_g_cm3": 3.443, "optical_permittivity_zz": 3.381, "gap_ev": {"r2scan": 4.021, "hse06": 5.064, "dielectric_dependent_pbe0": 6.226, "dielectric_dependent_pbe0_with_vibrations": 5.831}, "cations": {"Ca": {"anions_around": 5.964, "median_bond_angstrom": 2.363}, "Nb": {"anions_around": 5.083, "median_bond_angstrom": 1.923}}, "largest_force_left_ev_angstrom": 0.018, "structure_from_learned_potential": {"lattice_angstrom": [[11.598, 0.0, 0.0], [0.0, 11.598, 0.0], [0.0, 0.0, 11.598]], "sites_fractional": [["O", 0.6346, 0.3941, 0.104], ["Ca", 0.3056, 0.7993, 0.3526], ["Ca", 0.6848, 0.6721, 0.6904], ["Ca", 0.0138, 0.9943, 0.4172], ["O", 0.9409, 0.1767, 0.9903], ["O", 0.4816, 0.3785, 0.336], ["Nb", 0.5325, 0.9355, 0.6006], ["Ca", 0.4462, 0.5508, 0.2397], ["Ca", 0.782, 0.2819, 0.9819], ["Nb", 0.3549, 0.618, 0.5696], ["O", 0.2279, 0.7141, 0.5088], ["O", 0.0938, 0.0999, 0.5654], ["Ca", 0.8242, 0.9605, 0.6362], ["Ca", 0.5458, 0.1637, 0.7646], ["O", 0.2527, 0.3787, 0.9168], ["O", 0.97, 0.6143, 0.6343], ["O", 0.9242, 0.0863, 0.7476], ["O", 0.599, 0.5574, 0.839], ["Ca", 0.1282, 0.7389, 0.6886], ["O", 0.2302, 0.3713, 0.3257], ["Ca", 0.438, 0.064, 0.043], ["Ca", 0.7662, 0.7993, 0.1653], ["O", 0.6277, 0.912, 0.263], ["O", 0.6611, 0.3135, 0.8337], ["O", 0.6017, 0.6711, 0.212], ["Nb", 0.7348, 0.9911, 0.3722], ["O", 0.6422, 0.0508, 0.6409], ["O", 0.3742, 0.8638, 0.9489], ["O", 0.5829, 0.3188, 0.5953], ["Ca", 0.1673, 0.5517, 0.3668], ["O", 0.4405, 0.3582, 0.7769], ["O", 0.2787, 0.1643, 0.1579], ["Ca", 0.5949, 0.7551, 0.3853], ["O", 0.8351, 0.9316, 0.0137], ["O", 0.0548, 0.4585, 0.111], ["O", 0.6467, 0.1278, 0.3642], ["Ca", 0.9173, 0.4434, 0.714], ["O", 0.6331, 0.7902, 0.9957], ["O", 0.8424, 0.0672, 0.4744], ["O", 0.2774, 0.4876, 0.5329], ["Nb", 0.2794, 0.2598, 0.8076], ["Ca", 0.0726, 0.3029, 0.9665], ["O", 0.1145, 0.9634, 0.0871], ["Nb", 0.3486, 0.293, 0.2624], ["O", 0.7487, 0.6582, 0.4876], ["Ca", 0.4472, 0.6985, 0.8492], ["O", 0.2891, 0.2306, 0.6495], ["O", 0.8599, 0.9348, 0.2816], ["Ca", 0.2435, 0.5317, 0.0629], ["O", 0.7159, 0.353, 0.3558], ["O", 0.0623, 0.1093, 0.2624], ["Nb", 0.0178, 0.1925, 0.6726], ["O", 0.1331, 0.874, 0.8261], ["O", 0.5057, 0.1946, 0.1826], ["O", 0.9872, 0.6306, 0.376], ["O", 0.3633, 0.3962, 0.1353], ["O", 0.3545, 0.9387, 0.1899], ["O", 0.1997, 0.9615, 0.3622], ["Ca", 0.2925, 0.9807, 0.8172], ["O", 0.3657, 0.1803, 0.3936], ["O", 0.453, 0.9134, 0.4586], ["O", 0.7551, 0.1976, 0.1595], ["O", 0.6868, 0.8906, 0.494], ["O", 0.909, 0.2827, 0.6002], ["Ca", 0.4627, 0.3995, 0.9737], ["Ca", 0.2787, 0.0718, 0.5219], ["Ca", 0.0159, 0.015, 0.9044], ["Nb", 0.9108, 0.6831, 0.5007], ["O", 0.2712, 0.6522, 0.2216], ["Ca", 0.6322, 0.484, 0.4697], ["Nb", 0.5943, 0.4238, 0.7326], ["O", 0.0896, 0.6423, 0.9643], ["Ca", 0.4762, 0.043, 0.31], ["O", 0.8442, 0.6375, 0.0822], ["Ca", 0.7383, 0.2297, 0.5127], ["O", 0.9072, 0.4462, 0.9175], ["Ca", 0.1909, 0.8086, 0.9988], ["Nb", 0.9679, 0.5549, 0.0213], ["O", 0.0747, 0.3207, 0.7593], ["Ca", 0.9112, 0.0772, 0.1461], ["O", 0.6146, 0.0362, 0.914], ["O", 0.5359, 0.7996, 0.6836], ["O", 0.733, 0.483, 0.6567], ["O", 0.4397, 0.6524, 0.4223], ["O", 0.9512, 0.8352, 0.5344], ["O", 0.3891, 0.1602, 0.8842], ["Nb", 0.7095, 0.9072, 0.9174], ["O", 0.4359, 0.5997, 0.0225], ["O", 0.3085, 0.6678, 0.7201], ["O", 0.168, 0.1405, 0.846], ["Ca", 0.462, 0.785, 0.1084], ["Ca", 0.6503, 0.5859, 0.0395], ["Ca", 0.3972, 0.334, 0.5278], ["O", 0.4106, 0.0164, 0.6676], ["Nb", 0.1939, 0.0341, 0.2105], ["O", 0.5064, 0.5457, 0.6189], ["O", 0.7631, 0.842, 0.7804], ["Nb", 0.6416, 0.2844, 0.2284]]}, "structure_after_r2scan": {"lattice_angstrom": [[11.304, 0.015, -0.182], [0.015, 11.68, -0.244], [-0.182, -0.244, 11.57]], "sites_fractional": [["O", 0.6073, 0.4163, 0.1338], ["Ca", 0.3076, 0.794, 0.3499], ["Ca", 0.7122, 0.6698, 0.7011], ["Ca", 0.0178, 0.9881, 0.4184], ["O", 0.9747, 0.1855, 0.0188], ["O", 0.4642, 0.3856, 0.3511], ["Nb", 0.5376, 0.9236, 0.5996], ["Ca", 0.4553, 0.5475, 0.2324], ["Ca", 0.8149, 0.2639, 0.9446], ["Nb", 0.3445, 0.6158, 0.5594], ["O", 0.2344, 0.732, 0.5112], ["O", 0.0951, 0.0809, 0.5792], ["Ca", 0.8318, 0.965, 0.6417], ["Ca", 0.5203, 0.1645, 0.752], ["O", 0.2289, 0.3671, 0.9391], ["O", 0.9636, 0.6193, 0.6345], ["O", 0.9135, 0.1015, 0.7679], ["O", 0.606, 0.5734, 0.8284], ["Ca", 0.1258, 0.7485, 0.6817], ["O", 0.1993, 0.3431, 0.2959], ["Ca", 0.4342, 0.055, 0.034], ["Ca", 0.7688, 0.7999, 0.1575], ["O", 0.6281, 0.9122, 0.2606], ["O", 0.633, 0.3254, 0.8596], ["O", 0.6074, 0.6771, 0.2051], ["Nb", 0.7399, 0.9909, 0.3734], ["O", 0.6396, 0.0451, 0.647], ["O", 0.3726, 0.8762, 0.9433], ["O", 0.574, 0.3021, 0.6162], ["Ca", 0.1513, 0.5328, 0.3184], ["O", 0.413, 0.3756, 0.7918], ["O", 0.2727, 0.1589, 0.149], ["Ca", 0.6015, 0.7543, 0.3821], ["O", 0.8335, 0.9506, 0.0183], ["O", 0.0594, 0.4796, 0.1266], ["O", 0.6609, 0.1322, 0.3515], ["Ca", 0.9407, 0.4446, 0.7084], ["O", 0.6337, 0.7993, 0.9903], ["O", 0.8474, 0.0693, 0.4823], ["O", 0.2577, 0.4937, 0.5031], ["Nb", 0.2662, 0.2791, 0.805], ["Ca", 0.1239, 0.2891, 0.0895], ["O", 0.1117, 0.9525, 0.0899], ["Nb", 0.3471, 0.2917, 0.2648], ["O", 0.7455, 0.6539, 0.4907], ["Ca", 0.4504, 0.707, 0.8396], ["O", 0.3207, 0.2084, 0.6572], ["O", 0.8655, 0.9361, 0.2824], ["Ca", 0.2573, 0.5398, 0.04], ["O", 0.714, 0.3569, 0.3657], ["O", 0.0659, 0.1113, 0.268], ["Nb", 0.031, 0.1815, 0.6882], ["O", 0.1249, 0.88, 0.8248], ["O", 0.5031, 0.2028, 0.1782], ["O", 0.9839, 0.6262, 0.3708], ["O", 0.3526, 0.3971, 0.1392], ["O", 0.356, 0.941, 0.1891], ["O", 0.2015, 0.9555, 0.3596], ["Ca", 0.2807, 0.9936, 0.8112], ["O", 0.3598, 0.1783, 0.3885], ["O", 0.4581, 0.9174, 0.4518], ["O", 0.7587, 0.2272, 0.1369], ["O", 0.6957, 0.8912, 0.4921], ["O", 0.9136, 0.276, 0.6215], ["Ca", 0.4634, 0.3418, 0.9896], ["Ca", 0.2879, 0.0637, 0.5213], ["Ca", 0.0156, 0.0229, 0.9161], ["Nb", 0.9106, 0.6826, 0.4965], ["O", 0.2772, 0.6493, 0.2154], ["Ca", 0.6185, 0.4895, 0.4754], ["Nb", 0.5865, 0.4275, 0.7397], ["O", 0.0886, 0.636, 0.9503], ["Ca", 0.4819, 0.0466, 0.307], ["O", 0.8452, 0.6392, 0.0651], ["Ca", 0.7412, 0.2361, 0.5224], ["O", 0.9061, 0.4412, 0.907], ["Ca", 0.1907, 0.8069, 0.9862], ["Nb", 0.9705, 0.5509, 0.0131], ["O", 0.1162, 0.3294, 0.7229], ["Ca", 0.9019, 0.0911, 0.1578], ["O", 0.6083, 0.0418, 0.9105], ["O", 0.5486, 0.7823, 0.6681], ["O", 0.729, 0.471, 0.6607], ["O", 0.4511, 0.646, 0.4281], ["O", 0.9555, 0.8336, 0.534], ["O", 0.3747, 0.17, 0.894], ["Nb", 0.7079, 0.9164, 0.9163], ["O", 0.4358, 0.6151, 0.0124], ["O", 0.3028, 0.6589, 0.7151], ["O", 0.1481, 0.1431, 0.8205], ["Ca", 0.4657, 0.7889, 0.1062], ["Ca", 0.6417, 0.5817, 0.0296], ["Ca", 0.3854, 0.339, 0.5395], ["O", 0.4077, 0.9903, 0.6707], ["Nb", 0.1955, 0.0279, 0.2114], ["O", 0.4835, 0.5152, 0.6182], ["O", 0.7711, 0.8504, 0.7822], ["Nb", 0.6457, 0.2935, 0.2278]]}, "run_times": ["r²SCAN and HSE06 on the channel's crystal in our DFT code (8 atoms): 85 s on 16 vCPUs (Intel Xeon).", "melt and quench of the insulator on the channel with PET-MAD, 10 runs (232 atoms): 438 to 1,785 s each on 16 vCPUs (AMD EPYC, Intel Xeon).", "r²SCAN relaxation of the stack in our DFT code, 10 runs (232 atoms): 177 to 424 s each on 16 vCPUs (AMD EPYC, Intel Xeon).", "melt, quench and vibrations of the glass with PET-MAD, on its energy's gradient, 6 runs (98 atoms): 3,261 to 3,719 s each on 4 vCPUs (AMD EPYC).", "r²SCAN relaxation of the glass in our DFT code, 6 runs (98 atoms): 127 to 313 s each on 16 vCPUs (AMD EPYC).", "levels of the glass in our DFT code, once with HSE06 and twice with dielectric-dependent PBE0, 6 runs (98 atoms): 190 to 422 s each on 16 vCPUs (AMD EPYC, Intel Xeon)."]}